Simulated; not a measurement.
{"formula": "Hf4AuZn3", "space_group": "Pmm2", "property": "plasma frequency and Fermi velocity", "method": {"name": "r²SCAN", "program": "The DFT code and BoltzTraP2 26.3.1", "known_error": "In our tests on 28 metals, its plasma frequencies missed the measured ones by 13% in the median and were mostly too high, most of all in the magnets Fe and FeSn, at 1.7 and 2.6 times the measured."}, "notes": ["BoltzTraP2 interpolated the bands from 600 irreducible k-points. The sums over the Fermi surface are at 300 K, without spin–orbit coupling. The plasma frequency is Drude's, unscreened. All electrons are taken to have one mean free path λ, which isn't calculated. Correlations that make electrons heavier are left out."], "values": {"plasma_frequency_eV": 3.87, "rms_fermi_velocity_1e5_m_per_s": 3.92, "resistivity_times_mean_free_path_1e-16_ohm_m2": 13.4, "lowest_plasma_frequency_eV": 2.11, "highest_plasma_frequency_eV": 4.81, "resistivity_times_mean_free_path_along_best_axis_1e-16_ohm_m2": 9.42, "resistivity_times_mean_free_path_along_worst_axis_1e-16_ohm_m2": 43.7}, "structure": {"cell": {"a": 3.303, "b": 4.153, "c": 10.784}, "sites": [["Hf", "1a", 0, 0, 0], ["Hf", "1b", 0, 0.5, 0.3191], ["Hf", "1c", 0.5, 0, 0.4906], ["Hf", "1d", 0.5, 0.5, 0.8257], ["Au", "1a", 0, 0, 0.7265], ["Zn", "1b", 0, 0.5, 0.5805], ["Zn", "1c", 0.5, 0, 0.2266], ["Zn", "1d", 0.5, 0.5, 0.0892]], "relaxed_in": "r²SCAN", "starting_structure": "a calculated one from the Alexandria database"}, "ground_state": {"method": "r²SCAN", "program": "dft", "energy_above_hull_meV_per_atom": 52, "magnetic_order": "none"}, "notes_on_the_results": {"notes": ["The plasma frequency is 4.81 eV along a, 4.15 along b and 2.11 along c, with a root mean square of 3.87. On their own k-mesh, these sums have 0.69 states per eV and atom at the Fermi level.", "The resistivity times λ is 9.42 × 10⁻¹⁶ Ω m² along a, 10.6 along b and 43.7 along c, with a harmonic mean of 13.4."]}, "run_times": {"this_property": ["r²SCAN single point with band energies (8 atoms, 300 k-points, bands at 100 k-points): 38 s on 4 vCPUs (AMD EPYC).", "r²SCAN single point with band energies, 4 runs (8 atoms, 300 k-points): from 21 s (bands at 252 k-points) to 28 s (bands at 600 k-points) on 16 vCPUs (AMD EPYC), summing to 1.7 min.", "BoltzTraP2, band interpolation and Boltzmann transport, 3 runs (8 atoms, 8 bands): from 6 s (100 irreducible k-points) to 7 s (600 irreducible k-points) on 4 vCPUs (AMD EPYC), summing to 19 s.", "Together these used 31 vCPU-minutes."]}}